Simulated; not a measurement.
{"material": "amorphous Ti₀.₇Sc₀.₃O₁.₅₉N₀.₁₈ on monolayer MoS₂", "family": "amorphous insulators on monolayer channels", "design": {"channel": "MoS2", "host": "Ti", "guest": "Sc", "share": 0.3, "nitrogen": 0.1}, "what": "one periodic stack of amorphous Ti₀.₇Sc₀.₃O₁.₅₉N₀.₁₈ and monolayer MoS₂, with two interfaces", "formula": "Mo12Sc13Ti30H8N9O70S24", "method": "A stack is periodic, with one perfect trigonal prismatic sheet of 12 formula units between the two faces of a film of the insulator. The film was melted and quenched alone by the learned potential PET-MAD, with every mass set to 25 u, and four hydrogens on each face, which extra anions balance (two H₂O in an oxide). Restraints kept it within 21 Å, the anions apart, and each hydrogen on an anion near its face. That potential, with D3's dispersion, laid the sheet on the film and set the stack's height. Then r²SCAN+rVV10 relaxed its atoms for up to about eight steps at Γ, and r²SCAN at one other k-point lined up the sheet and the film's middle by the potentials at their atoms. The insulator's edges are medians over 6 cells of the glass alone, which PET-MAD quenched and r²SCAN relaxed. They are from PBE0 with 1/ε∞ of exact exchange, in one snapshot of PET-MAD's zero-point and 300 K vibrations. The sheet is cut from the 2H crystal, as r²SCAN+rVV10 relaxes that. Its edges are the free sheet's in HSE06, each moved as spin–orbit coupling moves r²SCAN's. The code is our DFT code, but for the crystal, the spin–orbit shifts and the glass's ε∞, which are VASP's.", "check_against_measurements": {"summary": "This method failed its check, against 20 barriers for holes by photoemission on MoS₂ and WS₂ of one or more layers. A change of insulator was 1.31 eV off (root mean square), where 0.5 was allowed and predicting no change gives 1.28. The values were 1.0 eV off, and the worst, one each of TiO₂ and ZnO, 2.5 eV. Three changes of channel on silica were 0.95 eV off, against 0.57. Six conduction edges by internal photoemission were from 0.4 eV too low to 1.4 eV too high. These figures are from before hydrogen was tethered to the anions in the melt. The channel's gap, which the barrier for electrons subtracts, is unchecked, as are the density, the permittivity and the bonds.", "properties": {}}, "caveats": ["The barriers rest on the dipoles of the film's faces, which the potential and the assumed amount of hydrogen set, and the standard errors leave that out. The potential feels no long-range field, and nothing keeps a film unpolarised. So a stack's barriers are for the film's middle, between faces whose own can differ by 2 eV. An insulator that is grown on a sheet may meet it quite differently, and its screening of the sheet's gap isn't included.", "A stack has a gap if r²SCAN gives it over 0.3 eV at its one k-point. The others are averaged in, and the mean is unsound if they are the majority.", "By our own rule, a cell is partly crystallised if its cations' strongest Bragg peak is over half a perfect crystal's. Glassy ones have 0.15 to 0.4 of it, and some lie between.", "The hybrid's gaps of these glasses can miss those of real films by about 2 eV either way. Silica's is 9.9 eV against a measured 8.9 (Afanas'ev and Stesmans, 2000).", "The quick quench leaves defects in some films, such as molecules of water, or silicon with under four anions."], "against_photoemission": "This very pair wasn't compared. In the check's TiO₂ on monolayer MoS₂, the barrier for holes is within 0.1 eV of one group's measured value. In the check's TiO₂ on multilayer MoS₂, the barrier for holes is 2.49 eV above one group's measured value. Those two groups' measurements conflict by about 2.5 eV, once the calculated change with thickness is allowed for. Nitrogen moves the valence edge, and this design may miss by another amount.", "this_stack": {"electron_barrier_ev": 0.578, "hole_barrier_ev": 1.436, "r2scan_gap_at_one_k_point_ev": 1.906}, "mean_of_all_stacks": {"electron_barrier_ev": 0.881, "hole_barrier_ev": 1.134, "percent_with_a_gap": 100.0}, "partly_crystallised": false, "strongest_bragg_peak_of_the_cations": 0.345, "closest_pair_across_without_hydrogen": {"atoms": "S–O", "angstrom": 2.82}, "hydrogens_on_no_anion": 0, "oxygens_with_two_or_more_hydrogens": 0, "quench_ps": 14.7, "structure_from_learned_potential": {"lattice_angstrom": [[11.0, 0.0, 0.0], [-5.5, 9.526, 0.0], [0.0, 0.0, 24.12]], "sites_fractional": [["Mo", 0.1728, 0.6729, 0.0644], ["S", 0.8403, 0.3402, 0.9995], ["S", 0.8407, 0.3389, 0.1281], ["Mo", 0.3384, 0.0047, 0.0631], ["S", 0.0067, 0.673, 0.9998], ["S", 0.007, 0.6746, 0.1289], ["Mo", 0.1723, 0.1726, 0.0635], ["S", 0.8397, 0.84, 0.9993], ["S", 0.84, 0.8406, 0.1285], ["Mo", 0.3391, 0.5062, 0.0641], ["S", 0.0062, 0.1727, 0.9992], ["S", 0.0064, 0.173, 0.1281], ["Mo", 0.5056, 0.8403, 0.0643], ["S", 0.173, 0.5066, 0.9995], ["S", 0.1723, 0.5058, 0.1284], ["Mo", 0.5059, 0.3394, 0.0641], ["S", 0.1721, 0.0062, 0.9989], ["S", 0.1738, 0.007, 0.1274], ["Mo", 0.6731, 0.6747, 0.0641], ["S", 0.3401, 0.3403, 0.9995], ["S", 0.3387, 0.3387, 0.1282], ["Mo", 0.84, 0.0063, 0.0638], ["S", 0.5052, 0.6744, 0.0003], ["S", 0.5058, 0.6744, 0.1284], ["Mo", 0.6731, 0.1724, 0.0637], ["S", 0.3388, 0.8375, 0.9996], ["S", 0.3389, 0.84, 0.1291], ["Mo", 0.8414, 0.5069, 0.0647], ["S", 0.5065, 0.1735, 0.9993], ["S", 0.5046, 0.171, 0.1274], ["Mo", 0.0063, 0.84, 0.0638], ["S", 0.6748, 0.5064, 0.0008], ["S", 0.6735, 0.5089, 0.1278], ["Mo", 0.0068, 0.339, 0.0636], ["S", 0.6727, 0.0057, 0.9996], ["S", 0.6733, 0.007, 0.1283], ["O", 0.3826, 0.6378, 0.467], ["Ti", 0.977, 0.2815, 0.4554], ["O", 0.0609, 0.3812, 0.6772], ["O", 0.5701, 0.5083, 0.4571], ["O", 0.6053, 0.4011, 0.3315], ["Ti", 0.4881, 0.4153, 0.5426], ["Ti", 0.4114, 0.0879, 0.3904], ["Sc", 0.8543, 0.9107, 0.3983], ["O", 0.6745, 0.5466, 0.6412], ["Ti", 0.2125, 0.3993, 0.7756], ["N", 0.3456, 0.224, 0.381], ["Sc", 0.7273, 0.9931, 0.6459], ["O", 0.8571, 0.4227, 0.3146], ["O", 0.5856, 0.2889, 0.4242], ["O", 0.3524, 0.4407, 0.8209], ["Ti", 0.5576, 0.5604, 0.8225], ["O", 0.6526, 0.7559, 0.3668], ["O", 0.2032, 0.817, 0.6314], ["Sc", 0.0943, 0.1926, 0.6845], ["O", 0.1028, 0.7672, 0.2872], ["O", 0.5821, 0.5586, 0.8968], ["O", 0.8082, 0.2353, 0.7546], ["O", 0.4602, 0.0393, 0.4649], ["Ti", 0.5727, 0.685, 0.4363], ["O", 0.6248, 0.0984, 0.6428], ["O", 0.3939, 0.0674, 0.6754], ["O", 0.3444, 0.9793, 0.8821], ["O", 0.287, 0.6181, 0.5704], ["Ti", 0.0935, 0.7515, 0.5658], ["O", 0.0981, 0.6186, 0.3679], ["O", 0.9807, 0.7866, 0.3736], ["N", 0.6967, 0.4301, 0.5294], ["O", 0.1087, 0.4993, 0.4628], ["O", 0.5958, 0.7332, 0.8133], ["Ti", 0.2216, 0.484, 0.5177], ["Ti", 0.4998, 0.3999, 0.3895], ["O", 0.4306, 0.2345, 0.5088], ["O", 0.8964, 0.0483, 0.6906], ["O", 0.6617, 0.9562, 0.732], ["Ti", 0.8389, 0.0825, 0.763], ["Ti", 0.2808, 0.0222, 0.5031], ["Sc", 0.2123, 0.5987, 0.6507], ["O", 0.432, 0.5279, 0.3792], ["Ti", 0.4468, 0.4335, 0.677], ["O", 0.1891, 0.8454, 0.7742], ["O", 0.5958, 0.1199, 0.3598], ["O", 0.5455, 0.3463, 0.7169], ["O", 0.7668, 0.7528, 0.4601], ["O", 0.0501, 0.04, 0.3647], ["Ti", 0.3694, 0.9567, 0.8095], ["O", 0.5597, 0.58, 0.7294], ["O", 0.9135, 0.7258, 0.5974], ["O", 0.2924, 0.5867, 0.7363], ["O", 0.872, 0.7314, 0.7087], ["O", 0.1441, 0.0258, 0.6805], ["N", 0.6117, 0.8911, 0.4459], ["O", 0.6505, 0.7856, 0.6452], ["Ti", 0.2001, 0.6667, 0.7743], ["O", 0.9062, 0.0833, 0.4634], ["Sc", 0.0363, 0.1053, 0.5433], ["Ti", 0.435, 0.9636, 0.6283], ["O", 0.1397, 0.9727, 0.5633], ["O", 0.8157, 0.9937, 0.8274], ["N", 0.5264, 0.5421, 0.2467], ["O", 0.3329, 0.7928, 0.4039], ["Ti", 0.783, 0.5861, 0.4703], ["Ti", 0.2712, 0.1034, 0.6211], ["O", 0.563, 0.6185, 0.5525], ["N", 0.2397, 0.8212, 0.5095], ["O", 0.4313, 0.318, 0.6118], ["Sc", 0.4925, 0.6571, 0.3065], ["N", 0.066, 0.9875, 0.2595], ["Ti", 0.7398, 0.3298, 0.3694], ["Ti", 0.6206, 0.9601, 0.3651], ["Ti", 0.6051, 0.2458, 0.4974], ["O", 0.2863, 0.3341, 0.7165], ["Ti", 0.1722, 0.1721, 0.4112], ["Sc", 0.5159, 0.7516, 0.7382], ["N", 0.8068, 0.4262, 0.6896], ["N", 0.5345, 0.8816, 0.553], ["O", 0.5049, 0.852, 0.3072], ["O", 0.2899, 0.5966, 0.3118], ["Ti", 0.9482, 0.4083, 0.7248], ["Ti", 0.7101, 0.9996, 0.5132], ["O", 0.0523, 0.303, 0.528], ["O", 0.164, 0.113, 0.4816], ["O", 0.3253, 0.3981, 0.5163], ["O", 0.0514, 0.2205, 0.7702], ["Ti", 0.6571, 0.4854, 0.2603], ["Ti", 0.4914, 0.7061, 0.5927], ["Ti", 0.7109, 0.5178, 0.7276], ["O", 0.6545, 0.3396, 0.2225], ["O", 0.4194, 0.7952, 0.6597], ["Sc", 0.8233, 0.4967, 0.6044], ["O", 0.3197, 0.9879, 0.3258], ["O", 0.3903, 0.0523, 0.5729], ["Ti", 0.9452, 0.6239, 0.3291], ["Ti", 0.1224, 0.9312, 0.3229], ["Ti", 0.4148, 0.833, 0.4797], ["O", 0.832, 0.0024, 0.5708], ["O", 0.3886, 0.8005, 0.7976], ["O", 0.8218, 0.6348, 0.2782], ["O", 0.8159, 0.5284, 0.4037], ["O", 0.7191, 0.1683, 0.5176], ["O", 0.0856, 0.6269, 0.7112], ["O", 0.1647, 0.1971, 0.6075], ["O", 0.2264, 0.9672, 0.4241], ["Sc", 0.0938, 0.8288, 0.7005], ["Ti", 0.7878, 0.7318, 0.644], ["Sc", 0.6088, 0.2033, 0.7127], ["O", 0.7093, 0.528, 0.8006], ["O", 0.3892, 0.5445, 0.6428], ["O", 0.0287, 0.5689, 0.5897], ["Sc", 0.1175, 0.7452, 0.4342], ["O", 0.9651, 0.6852, 0.4952], ["Sc", 0.2868, 0.7766, 0.3189], ["N", 0.0778, 0.4811, 0.8011], ["O", 0.7957, 0.0269, 0.3517], ["O", 0.842, 0.2977, 0.4203], ["O", 0.5091, 0.1054, 0.7822], ["Sc", 0.2372, 0.5429, 0.3927], ["O", 0.1275, 0.316, 0.4065], ["H", 0.7234, 0.3147, 0.2337], ["H", 0.0465, 0.9374, 0.2226], ["H", 0.0333, 0.0585, 0.26], ["H", 0.4389, 0.4796, 0.2238], ["H", 0.0221, 0.4397, 0.8366], ["H", 0.404, 0.0572, 0.9057], ["H", 0.6065, 0.6416, 0.9181], ["H", 0.7354, 0.8969, 0.83]]}, "structure_after_r2scan": {"lattice_angstrom": [[11.0, 0.0, 0.0], [-5.5, 9.526, 0.0], [0.0, 0.0, 24.12]], "sites_fractional": [["Mo", 0.1865, 0.6798, 0.0657], ["S", 0.8533, 0.3474, 0.001], ["S", 0.8532, 0.3455, 0.1303], ["Mo", 0.352, 0.0121, 0.0642], ["S", 0.0193, 0.6789, 0.001], ["S", 0.0205, 0.6809, 0.1306], ["Mo", 0.186, 0.1796, 0.0651], ["S", 0.8523, 0.8461, 0.0005], ["S", 0.8526, 0.8467, 0.1301], ["Mo", 0.3524, 0.5128, 0.0657], ["S", 0.0193, 0.1797, 0.0004], ["S", 0.0195, 0.1793, 0.1302], ["Mo", 0.5194, 0.8477, 0.0657], ["S", 0.1862, 0.513, 0.0008], ["S", 0.186, 0.5129, 0.1305], ["Mo", 0.5197, 0.3465, 0.0655], ["S", 0.1847, 0.0127, 0.0], ["S", 0.1872, 0.0131, 0.1292], ["Mo", 0.6862, 0.68, 0.0657], ["S", 0.3531, 0.3466, 0.0006], ["S", 0.3522, 0.3454, 0.13], ["Mo", 0.8526, 0.0132, 0.0653], ["S", 0.5189, 0.6811, 0.0018], ["S", 0.5191, 0.6807, 0.1304], ["Mo", 0.686, 0.1798, 0.0652], ["S", 0.3526, 0.8451, 0.0004], ["S", 0.3526, 0.8475, 0.1304], ["Mo", 0.8533, 0.5133, 0.0664], ["S", 0.5197, 0.1805, 0.0001], ["S", 0.5168, 0.1768, 0.1289], ["Mo", 0.0192, 0.8462, 0.0652], ["S", 0.6882, 0.5132, 0.0016], ["S", 0.6861, 0.5146, 0.1306], ["Mo", 0.0197, 0.3461, 0.0655], ["S", 0.6859, 0.0133, 0.0006], ["S", 0.6865, 0.0141, 0.1303], ["O", 0.3706, 0.6506, 0.4572], ["Ti", 0.9782, 0.276, 0.4542], ["O", 0.0603, 0.3802, 0.6769], ["O", 0.5667, 0.5085, 0.4569], ["O", 0.6176, 0.4025, 0.3352], ["Ti", 0.4847, 0.4181, 0.5403], ["Ti", 0.4029, 0.0638, 0.3865], ["Sc", 0.8417, 0.9213, 0.4007], ["O", 0.6773, 0.5534, 0.6411], ["Ti", 0.2076, 0.3998, 0.7721], ["N", 0.3499, 0.2153, 0.3814], ["Sc", 0.7259, 0.9922, 0.6481], ["O", 0.8725, 0.4192, 0.3211], ["O", 0.6046, 0.3081, 0.4289], ["O", 0.3416, 0.4387, 0.8197], ["Ti", 0.5457, 0.5528, 0.8251], ["O", 0.6381, 0.7615, 0.3662], ["O", 0.2135, 0.8177, 0.6296], ["Sc", 0.0942, 0.1825, 0.685], ["O", 0.1001, 0.7556, 0.2852], ["O", 0.5579, 0.535, 0.8991], ["O", 0.8037, 0.2289, 0.7507], ["O", 0.4552, 0.0483, 0.4665], ["Ti", 0.5632, 0.6819, 0.4352], ["O", 0.6257, 0.0982, 0.6429], ["O", 0.3972, 0.0738, 0.671], ["O", 0.333, 0.9845, 0.879], ["O", 0.285, 0.6198, 0.5686], ["Ti", 0.1004, 0.7557, 0.5644], ["O", 0.1283, 0.6446, 0.3739], ["O", 0.9784, 0.7794, 0.3704], ["N", 0.6906, 0.432, 0.5326], ["O", 0.0985, 0.483, 0.4594], ["O", 0.5831, 0.7259, 0.8172], ["Ti", 0.2115, 0.4807, 0.5173], ["Ti", 0.499, 0.3945, 0.39], ["O", 0.4244, 0.2401, 0.5074], ["O", 0.8952, 0.0384, 0.6923], ["O", 0.6614, 0.9497, 0.7335], ["Ti", 0.8378, 0.0792, 0.7635], ["Ti", 0.2764, 0.0262, 0.5], ["Sc", 0.2116, 0.599, 0.6489], ["O", 0.4297, 0.5208, 0.3783], ["Ti", 0.4476, 0.4369, 0.6756], ["O", 0.1839, 0.843, 0.7699], ["O", 0.592, 0.1244, 0.3582], ["O", 0.5412, 0.3486, 0.7147], ["O", 0.762, 0.7477, 0.4551], ["O", 0.0404, 0.0279, 0.3632], ["Ti", 0.3603, 0.9568, 0.8071], ["O", 0.5578, 0.583, 0.7292], ["O", 0.9367, 0.7392, 0.6133], ["O", 0.2894, 0.5886, 0.7345], ["O", 0.8622, 0.729, 0.7167], ["O", 0.1445, 0.0214, 0.6782], ["N", 0.6148, 0.8919, 0.4484], ["O", 0.654, 0.7872, 0.6407], ["Ti", 0.1937, 0.6673, 0.7717], ["O", 0.9025, 0.0758, 0.4661], ["Sc", 0.0326, 0.101, 0.5433], ["Ti", 0.4362, 0.9619, 0.6246], ["O", 0.139, 0.9705, 0.5616], ["O", 0.8136, 0.9956, 0.8296], ["N", 0.5252, 0.5266, 0.2497], ["O", 0.3935, 0.8692, 0.3932], ["Ti", 0.7741, 0.5819, 0.4709], ["Ti", 0.2755, 0.1054, 0.6189], ["O", 0.558, 0.6248, 0.5474], ["N", 0.2328, 0.8161, 0.5042], ["O", 0.4306, 0.3225, 0.61], ["Sc", 0.489, 0.6518, 0.3041], ["N", 0.0432, 0.9747, 0.2568], ["Ti", 0.74, 0.3219, 0.3724], ["Ti", 0.6031, 0.9486, 0.3626], ["Ti", 0.5992, 0.2449, 0.5], ["O", 0.2842, 0.3367, 0.7142], ["Ti", 0.1717, 0.1596, 0.4079], ["Sc", 0.5096, 0.7508, 0.7424], ["N", 0.8041, 0.4303, 0.6909], ["N", 0.5234, 0.8842, 0.5524], ["O", 0.5052, 0.8492, 0.2995], ["O", 0.289, 0.5945, 0.3118], ["Ti", 0.9442, 0.4041, 0.7236], ["Ti", 0.7086, 0.0027, 0.5149], ["O", 0.0486, 0.2989, 0.5285], ["O", 0.1641, 0.1185, 0.4813], ["O", 0.3224, 0.4072, 0.5111], ["O", 0.0486, 0.2194, 0.769], ["Ti", 0.6592, 0.4738, 0.2618], ["Ti", 0.4904, 0.7089, 0.5913], ["Ti", 0.7066, 0.5193, 0.7304], ["O", 0.653, 0.3245, 0.2261], ["O", 0.4271, 0.8004, 0.6591], ["Sc", 0.8266, 0.5037, 0.606], ["O", 0.3049, 0.9844, 0.3202], ["O", 0.3892, 0.0547, 0.5699], ["Ti", 0.9497, 0.6172, 0.3285], ["Ti", 0.1082, 0.9198, 0.3182], ["Ti", 0.4182, 0.8442, 0.4767], ["O", 0.8294, 0.0056, 0.5726], ["O", 0.3796, 0.7991, 0.7975], ["O", 0.8258, 0.6236, 0.2784], ["O", 0.8447, 0.54, 0.4099], ["O", 0.7102, 0.1666, 0.5213], ["O", 0.0828, 0.6254, 0.7077], ["O", 0.1633, 0.1954, 0.6071], ["O", 0.213, 0.962, 0.4238], ["Sc", 0.0827, 0.8191, 0.6949], ["Ti", 0.791, 0.7368, 0.6499], ["Sc", 0.604, 0.2036, 0.7103], ["O", 0.6939, 0.5179, 0.8033], ["O", 0.3892, 0.5483, 0.6411], ["O", 0.0298, 0.5693, 0.5888], ["Sc", 0.0828, 0.7369, 0.4362], ["O", 0.9505, 0.6888, 0.5042], ["Sc", 0.2907, 0.7801, 0.3168], ["N", 0.0691, 0.4806, 0.798], ["O", 0.7855, 0.0332, 0.3541], ["O", 0.833, 0.281, 0.424], ["O", 0.5018, 0.1017, 0.7786], ["Sc", 0.2291, 0.5236, 0.3892], ["O", 0.122, 0.3017, 0.4029], ["H", 0.7146, 0.2879, 0.2342], ["H", 0.0289, 0.9303, 0.2189], ["H", 0.9859, 0.0228, 0.262], ["H", 0.4399, 0.4589, 0.2265], ["H", 0.0183, 0.4366, 0.8342], ["H", 0.3895, 0.0687, 0.9003], ["H", 0.5442, 0.5997, 0.9219], ["H", 0.7352, 0.8994, 0.8343]]}, "definitions": "The barrier for holes is the channel's valence edge less the insulator's, and that for electrons is the insulator's conduction edge less the channel's. By our own rule, the glass's valence edge passes over one filled level for every 20 anions, which in oxides usually puts it 0.2 to 0.7 eV under the highest, and with nitrogen can put it further. Its conduction edge passes over up to as many empty levels that are spread over fewer than ten atoms.", "run_times": ["r²SCAN and HSE06 on the channel in our DFT code, 2 runs (3 to 12 atoms): 8 to 30 s each on 16 vCPUs (AMD EPYC, Intel Xeon).", "melt, quench and vibrations of the glass with PET-MAD, 6 runs (102 atoms): 2,116 to 2,300 s each on 4 vCPUs (AMD EPYC).", "r²SCAN relaxation of the glass in our DFT code, 6 runs (102 atoms): 143 to 603 s each on 16 vCPUs (AMD EPYC, Intel Xeon).", "levels of the glass in our DFT code, once with HSE06 and twice with dielectric-dependent PBE0, 6 runs (102 atoms): 251 to 407 s each on 16 vCPUs (AMD EPYC, Intel Xeon).", "melt and quench of the film with PET-MAD, 16 runs (130 atoms): 1,699 to 2,487 s each on 4 vCPUs (AMD EPYC).", "relaxation of the sheet on the film with PET-MAD and D3, 16 runs (166 atoms): 475 to 849 s each on 4 vCPUs (AMD EPYC).", "r²SCAN+rVV10 relaxation of the stack in our DFT code, 16 runs (166 atoms): 68 to 219 s each on 16 vCPUs (AMD EPYC, Intel Xeon)."]}